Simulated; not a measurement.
{"formula": "Na5PbO5", "space_group": "C2/m", "property": "magnetic ground state among collinear orders", "method": {"name": "r²SCAN", "program": "dft", "known_error": "On oxides and halides that come out as metals without a U in our tests, it told rightly whether a magnet has a net moment or is an antiferromagnet in 25 of 44, and gave moments to 32 of 38 that have no magnetic order. Its competing phases and elements may have used any of our builds. Put on one zero, their energies agreed within 0.13 meV per atom in nine of ten, but about one magnetic run in fifty ended in another state."}, "notes": ["The moments are spins alone, and a site's is that within a sphere whose radius is about 0.4 of its atom's shortest bond.", "A label such as O1 counts that element's sites, in the structure's order.", "The values with spin–orbit coupling rest on a further run, with no atom moved and the spins started along c. All the others leave it out.", "r²SCAN can give a metal moments that are too large, or that the real one lacks, and can choose the wrong order."], "caution": "Some of these results are doubtful; see the notes after them.", "values": {"magnetic_order": "ferromagnetic", "kind_of_order_is_decided_in_this_method": true, "net_moment_μB_per_formula_unit": 1.0, "magnetisation_T": 0.076, "site_moments_μB": {"O1": 0.1, "O2": 0.18, "O3": 0.26}, "spin_polarisation_at_fermi_level_percent": -100, "whole_band_gap_of_the_insulating_spin_eV": 2.03, "with_spin_orbit": {"sizes_of_spin_moments_μB": {"O": {"from": 0.1, "to": 0.25}}, "net_spin_moment_μB_per_formula_unit": 1.0}, "without_it_on_the_same_k_points": {"sizes_of_spin_moments_μB": {"O": {"from": 0.1, "to": 0.25}}, "net_spin_moment_μB_per_formula_unit": 1.0}, "list_of_orders": [{"order": "parallel spins", "energy_meV_per_magnetic_atom": 0}, {"order": "spins opposed in none of the O2–O3 pairs at 3.45 Å and half of the O2–O2 pairs at 3.50 Å", "energy_meV_per_magnetic_atom": 5.8}, {"order": "spins opposed in all of the O2–O3 pairs at 3.45 Å and all of the O2–O2 pairs at 3.50 Å", "energy_meV_per_magnetic_atom": 5.9}]}, "structure": {"cell": {"a": 10.779, "b": 4.591, "c": 6.513, "beta": 108.49}, "sites": [["Na", "2a", 0, 0, 0], ["Na", "4i", 0.3074, 0, 0.1778], ["Na", "4i", 0.3224, 0, 0.6428], ["Pb", "2c", 0, 0, 0.5], ["O", "2d", 0, 0.5, 0.5], ["O", "4i", 0.1406, 0, 0.3353], ["O", "4i", 0.1539, 0, 0.8129]], "relaxed_in": "r²SCAN", "starting_structure": "a calculated one from the Alexandria database"}, "ground_state": {"method": "r²SCAN", "program": "dft", "energy_above_hull_meV_per_atom": 70}, "notes_on_the_results": {"notes": ["By their coarse meshes of k-points, the list's energies can be several meV off.", "The polarisation is averaged over about 0.1 eV, and is negative since it favours the minority spin.", "This is the lowest state found from 25 collinear starts. The list's distances and energies, per magnetic atom, are from rougher runs with fewer k-points, on the structure relaxed from parallel spins. With the two compared states relaxed and with the full k-points, the best other state lies 5.3 meV per magnetic atom higher. The list leaves out further states, from +7.0 up. The atoms that count as magnetic here are 4/5 of the O.", "The ground state's Fermi level lies about 0.3 eV below a gap of about 1.5 eV, with 1 hole between them for every 11 atoms. It is a half-metal, with its gap in the majority spin. The crystal's carriers and moments are those of holes in its anions' p bands. A functional without exact exchange spreads such holes too far, and so can a hybrid on the same symmetric structure. A real crystal would probably trap them, on single anions or in bonds between two, and not be a magnetic metal."]}}